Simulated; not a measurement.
{"formula": "Sr2NiPtO6", "space_group": "P2_1/c", "property": "magnetic moments under pressure", "method": {"name": "r²SCAN+U (U = 2.4 eV on Ni), from cells of slightly less and more volume with the shape and atoms relaxed, at 0 K", "program": "dft", "known_error": "In our tests of r²SCAN on three strongly magnetic metals, the net moment's fall with pressure was within 12% of the measured one in two of them, but three times too small in YFe₂, and in 29 crystals whose d ln m/d ln V was 1 or more, another meta-GGA found no magnetic order in half, and typically differed by a factor of two in the rest."}, "notes": ["The values leave out spin–orbit coupling.", "The remaining notes are on the crystal's structure and ground state.", "The magnetic orders were compared without spin–orbit coupling, which is strong on Pt, and can change which is lowest.", "r²SCAN+U can choose the wrong magnetic order, or give one to a crystal that really has none."], "caution": "Some of these results are doubtful; see the notes after them.", "structure": {"cell": {"a": 5.596, "b": 5.561, "c": 9.662, "beta": 125.35}, "sites": [["Sr", "4e", 0.2526, 0.0239, 0.7493], ["Ni", "2a", 0, 0, 0], ["Pt", "2d", 0.5, 0, 0.5], ["O", "4e", 0.1991, 0.0056, 0.2556], ["O", "4e", 0.2564, 0.7151, 0.0294], ["O", "4e", 0.3156, 0.2245, 0.0294]], "relaxed_in": "r²SCAN+U (U = 2.4 eV on Ni)", "starting_structure": "a calculated one from the Alexandria database"}, "values": {"log_moment_slope_with_log_volume": 0.01, "hydrostatic_bulk_modulus_GPa": 145}, "ground_state": {"method": "r²SCAN+U", "program": "dft", "energy_above_hull_meV_per_atom": 40, "magnetic_order": "ferromagnetic", "kind_of_order_is_decided_in_this_method": false}, "notes_on_the_results": {"notes": ["With 2% less and more volume (steps of 0.02 in ln V), and the shape and atoms relaxed, in the same magnetic order, the pressure changes by +3.03 and −2.76 GPa, which is a bulk modulus of 145 GPa. Each 1% of volume changes a by 0.28%, b by 0.39% and c by 0.31%, and the angles too.", "The integral of the spin density's size, which is 0.41 μB per atom, changes by −0.02% when squeezed and by +0.02% when stretched, so d ln m/d ln V is 0.01. The net moment doesn't change.", "Its elastic constants didn't settle whether the structure is mechanically stable, and these results are for it with its symmetry kept.", "The remaining notes are on the crystal's structure and ground state.", "The magnetic order is undecided, since the lowest states are too close to rank with confidence.", "The crystal comes out as a metal with its U, which suits insulators: a U favours moments, and an order of charges or orbitals that would open a gap can be missed."]}, "run_times": {"this_property": ["r²SCAN+U relaxation in a fixed cell, 7 runs (20 atoms, 350 k-points, spin-polarised): from 41 s (1 step) to 3.3 min (2 steps) on 16 vCPUs, summing to 12 min."]}}